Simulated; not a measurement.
{"series": "the step X–H + H in a bond of the channel → bare X + H₂, in a cell of charge +1 (X is the site's own atom), at the dangling bonds in a stack of nitrided SiO₂ on 4H-SiC(11-20)", "what_changes": "the site", "about": "These values are gathered from the members' own records, and the series may have further members that aren't given here. A pair of members is compared in the methods that have both. The methods disagree on it if two put it in opposite orders, each by more than any stated margin, and it's otherwise too close to tell if one is within that margin. Signs are counted likewise. A percentage is null where the mean size is within the margin. Agreement between methods doesn't show that they're right.", "quantities": [{"quantity": "the barrier from the start, in eV", "methods_and_checks": ["Plane-wave PAW DFT, with waves that fade out about a cutoff of 510 eV and end at 561, the one k-point (¼, ¼, ¼) and 0.01 eV of Gaussian smearing. A learned potential proposed each route, and r²SCAN and HSE06 each relaxed its ends and its elastic band, unless a member's note says otherwise. The other hybrids are single points on HSE06's path, and the other functionals on r²SCAN's. Each member has its own lowest route, so the partner atoms can differ, as well as what the series changes. A route has a start and an end. Each is this route's own local minimum, with the reactants or the products side by side, and their lowest form can lie well under it. A site alone was relaxed once from the clean stack's structure, with no search for lower forms. Against 10 measured activation energies of H₂'s reaction with dangling bonds and of the H's loss, with zero-point terms, HSE06 was 0.35 eV off on average (16% of their size). That missed our marks, but beat predicting no change between like cases. The others' mean misses were: HISS 0.36 eV (17%), r²SCAN 0.39 eV (18%). At the Si and Ge of a channel, its barriers counted from H₂ in the gas were on average 0.33 eV too low (21%), and its energies to free an H atom 0.48 eV too high (18%). Some of the measured barriers count from H₂ dissolved in the oxide, which could move that first error by 0.1 eV (6%) either way. Those are all in Si, SiGe, SiC or SiO₂, and no other material's, passivant's or step's energy was checked."], "members": [{"member": "a dangling bond on Si, backed by two C and one N, at H162, 0.6 Å into the 4H-SiC from interface 1, 4H-SiC(11-20) under nitrided SiO₂", "note": "In HSE06 and r²SCAN H253 starts on C158 alone, and not midway in a bond.", "HSE06": 0.82, "HISS": 0.93, "r²SCAN": 0.78}, {"member": "a dangling bond on Si, backed by two C and one N, at H164, 0.6 Å into the 4H-SiC from interface 2, 4H-SiC(11-20) under nitrided SiO₂", "note": "In HSE06 and r²SCAN H253 starts on C8 alone, and not midway in a bond. The two paths differ in whether C8–Si21 changes, so some of the functionals' spread may come from that.", "HSE06": 0.95, "HISS": 1.06, "r²SCAN": 0.94}], "agreement": {"margin": 0.05, "all methods": {"on_each_member's_sign": {"agree": 2, "disagree": 0}, "on_each_pair's_order": {"agree": 1, "disagree": 0}}, "HISS against HSE06": {"on_each_member's_sign": {"agree": 2, "disagree": 0}, "on_each_pair's_order": {"agree": 1, "disagree": 0}, "mean_difference": 0.11, "mean_absolute_difference_as_percent_of_the_mean_size": 12.4, "mean_absolute_difference_in_changes_between_members_as_percent_of_their_mean_size": 0.0}, "r²SCAN against HSE06": {"on_each_member's_sign": {"agree": 2, "disagree": 0}, "on_each_pair's_order": {"agree": 1, "disagree": 0}, "mean_difference": -0.025, "mean_absolute_difference_as_percent_of_the_mean_size": 2.8, "mean_absolute_difference_in_changes_between_members_as_percent_of_their_mean_size": 23.1}}}, {"quantity": "the reverse barrier, in eV", "methods_and_checks": ["Plane-wave PAW DFT, with waves that fade out about a cutoff of 510 eV and end at 561, the one k-point (¼, ¼, ¼) and 0.01 eV of Gaussian smearing. A learned potential proposed each route, and r²SCAN and HSE06 each relaxed its ends and its elastic band, unless a member's note says otherwise. The other hybrids are single points on HSE06's path, and the other functionals on r²SCAN's. Each member has its own lowest route, so the partner atoms can differ, as well as what the series changes. A route has a start and an end. Each is this route's own local minimum, with the reactants or the products side by side, and their lowest form can lie well under it. A site alone was relaxed once from the clean stack's structure, with no search for lower forms. Against 10 measured activation energies of H₂'s reaction with dangling bonds and of the H's loss, with zero-point terms, HSE06 was 0.35 eV off on average (16% of their size). That missed our marks, but beat predicting no change between like cases. The others' mean misses were: HISS 0.36 eV (17%), r²SCAN 0.39 eV (18%). At the Si and Ge of a channel, its barriers counted from H₂ in the gas were on average 0.33 eV too low (21%), and its energies to free an H atom 0.48 eV too high (18%). Some of the measured barriers count from H₂ dissolved in the oxide, which could move that first error by 0.1 eV (6%) either way. Those are all in Si, SiGe, SiC or SiO₂, and no other material's, passivant's or step's energy was checked."], "members": [{"member": "a dangling bond on Si, backed by two C and one N, at H162, 0.6 Å into the 4H-SiC from interface 1, 4H-SiC(11-20) under nitrided SiO₂", "note": "In HSE06 and r²SCAN H253 starts on C158 alone, and not midway in a bond.", "HSE06": 1.0, "HISS": 1.08, "r²SCAN": 0.98}, {"member": "a dangling bond on Si, backed by two C and one N, at H164, 0.6 Å into the 4H-SiC from interface 2, 4H-SiC(11-20) under nitrided SiO₂", "note": "In HSE06 and r²SCAN H253 starts on C8 alone, and not midway in a bond. The two paths differ in whether C8–Si21 changes, so some of the functionals' spread may come from that.", "HSE06": 1.05, "HISS": 1.12, "r²SCAN": 1.02}], "agreement": {"margin": 0.05, "all methods": {"on_each_member's_sign": {"agree": 2, "disagree": 0}, "on_each_pair's_order": {"agree": 0, "disagree": 0, "too_close_to_tell": 1}}, "HISS against HSE06": {"on_each_member's_sign": {"agree": 2, "disagree": 0}, "on_each_pair's_order": {"agree": 0, "disagree": 0, "too_close_to_tell": 1}, "mean_difference": 0.075, "mean_absolute_difference_as_percent_of_the_mean_size": 7.3, "mean_absolute_difference_in_changes_between_members_as_percent_of_their_mean_size": 20.0}, "r²SCAN against HSE06": {"on_each_member's_sign": {"agree": 2, "disagree": 0}, "on_each_pair's_order": {"agree": 0, "disagree": 0, "too_close_to_tell": 1}, "mean_difference": -0.025, "mean_absolute_difference_as_percent_of_the_mean_size": 2.4, "mean_absolute_difference_in_changes_between_members_as_percent_of_their_mean_size": 20.0}}}, {"quantity": "the reaction energy, in eV", "methods_and_checks": ["Plane-wave PAW DFT, with waves that fade out about a cutoff of 510 eV and end at 561, the one k-point (¼, ¼, ¼) and 0.01 eV of Gaussian smearing. A learned potential proposed each route, and r²SCAN and HSE06 each relaxed its ends and its elastic band, unless a member's note says otherwise. The other hybrids are single points on HSE06's path, and the other functionals on r²SCAN's. Each member has its own lowest route, so the partner atoms can differ, as well as what the series changes. A route has a start and an end. Each is this route's own local minimum, with the reactants or the products side by side, and their lowest form can lie well under it. A site alone was relaxed once from the clean stack's structure, with no search for lower forms. Against 10 measured activation energies of H₂'s reaction with dangling bonds and of the H's loss, with zero-point terms, HSE06 was 0.35 eV off on average (16% of their size). That missed our marks, but beat predicting no change between like cases. The others' mean misses were: HISS 0.36 eV (17%), r²SCAN 0.39 eV (18%). At the Si and Ge of a channel, its barriers counted from H₂ in the gas were on average 0.33 eV too low (21%), and its energies to free an H atom 0.48 eV too high (18%). Some of the measured barriers count from H₂ dissolved in the oxide, which could move that first error by 0.1 eV (6%) either way. Those are all in Si, SiGe, SiC or SiO₂, and no other material's, passivant's or step's energy was checked."], "members": [{"member": "a dangling bond on Si, backed by two C and one N, at H162, 0.6 Å into the 4H-SiC from interface 1, 4H-SiC(11-20) under nitrided SiO₂", "note": "In HSE06 and r²SCAN H253 starts on C158 alone, and not midway in a bond.", "HSE06": -0.18, "HISS": -0.15, "r²SCAN": -0.2}, {"member": "a dangling bond on Si, backed by two C and one N, at H164, 0.6 Å into the 4H-SiC from interface 2, 4H-SiC(11-20) under nitrided SiO₂", "note": "In HSE06 and r²SCAN H253 starts on C8 alone, and not midway in a bond. The two paths differ in whether C8–Si21 changes, so some of the functionals' spread may come from that.", "HSE06": -0.1, "HISS": -0.07, "r²SCAN": -0.09}], "agreement": {"margin": 0.05, "all methods": {"on_each_member's_sign": {"agree": 2, "disagree": 0}, "on_each_pair's_order": {"agree": 1, "disagree": 0}}, "HISS against HSE06": {"on_each_member's_sign": {"agree": 2, "disagree": 0}, "on_each_pair's_order": {"agree": 1, "disagree": 0}, "mean_difference": 0.03, "mean_absolute_difference_as_percent_of_the_mean_size": 21.4, "mean_absolute_difference_in_changes_between_members_as_percent_of_their_mean_size": 0.0}, "r²SCAN against HSE06": {"on_each_member's_sign": {"agree": 2, "disagree": 0}, "on_each_pair's_order": {"agree": 1, "disagree": 0}, "mean_difference": -0.005, "mean_absolute_difference_as_percent_of_the_mean_size": 10.7, "mean_absolute_difference_in_changes_between_members_as_percent_of_their_mean_size": 37.5}}}]}